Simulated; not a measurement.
{"guest": "Sb", "face": "NiSi(111)", "about": "Sb in place of Ni, from the face inwards. That bears on whether it gathers at the face of a growing film of NiSi, or is buried in it. The face was cut from the crystal with a = 5.16, b = 3.36, c = 5.60 Å, with Ni and Si outermost.", "method": "Plane-wave PAW DFT in VASP 6.6.1, with its usual datasets at 450 eV. rev-vdW-DF2 made the structures, from the proposals of the learned potential PET-MAD. RPBE, BEEF-vdW and r²SCAN+rVV10 are single points on those, with all lengths scaled to each one's own lattice. The face is an ideal one, in a small cell with no other defect, and energies are electronic unless they say otherwise. The slab is Ni36Si40, 10.7 Å thick with its lowest 26 atoms held, in a cell of 0.77 nm² by 24.3 Å. Its k-mesh is 2×3 shifted for structures and 4×5 shifted for energies, which are extrapolated from a Gaussian smearing of 0.2 eV, and have a dipole correction. The slab's runs have no spin, and each state was tested for a magnet from one start in rev-vdW-DF2. As the clean slab relaxed, an atom moved by 0.33 Å from the ideal cut. Against rev-vdW-DF2's, lengths are +1.0% in RPBE, +0.5% in BEEF-vdW, -0.8% in r²SCAN+rVV10. The guest is counted from SbH3 less 3/2 H2, in the gas, and the atom that it replaces from ferromagnetic solid Ni, which needn't be in equilibrium with this compound.", "search": "One Ni atom was replaced in each of 4 of its planes. At each site, PET-MAD relaxed 32 starts up to 1.5 Å off the site, and DFT the lowest one or two that stayed within 2.4 Å of it and left the other atoms on theirs. Any structure in which whole planes of the film had slid was set aside, even if lower, since these values are for the unfaulted film. The guest may be lower between the atoms, on top of the face, or where a neighbour has filled the site, none of which is sought here, and nor is any barrier.", "known_errors": ["Our check against measurements, mostly quoted ones, had only lone atoms in pure metals, with no halogen and only two on a lattice site. It added the interstitials' zero-point energies. For the deepest H's energy against the enthalpy of solution in the bulk, in 14 cases (H), rev-vdW-DF2 was off by a mean 0.11 eV (24% of their mean size), and by 21% in the changes between them, which met our mark. The first figure is 42% in RPBE, 52% in BEEF-vdW and 23% in r²SCAN+rVV10. For the face's state against the deepest, beside the enthalpy of segregation, in 15 cases (C, S, Si and H), rev-vdW-DF2 was off by a mean 0.29 eV (23% of their mean size), and by 56% in the changes between them, which missed our mark. The first figure is 25% in RPBE, 25% in BEEF-vdW and 30% in r²SCAN+rVV10. Those on a lattice site were off by 0.70 eV (50%) and 0.75 eV (79%), against measurements that we had marked beforehand as weak.", "In random samples, the differences between a case's states and tops moved by a mean 0.01 eV (1% of their mean size) and at most 0.10 eV, in 174 cases, with two more k-points each way in rev-vdW-DF2. Lone atoms' formation energies then moved by a mean 0.01 eV (1% of their mean size) and at most 0.14 eV, in 171 cases. The Bader charges' grid wasn't tested.", "Our DFT code, a second code with its own datasets, differed on the energies between states and tops by a mean 0.02 eV (1% of their mean size) and at most 0.14 eV, in 122 cases, and in r²SCAN+rVV10 by a mean 0.02 eV (1% of their mean size) and at most 0.15 eV, in 122 cases. It didn't repeat the formation energies.", "On lattice sites, a larger slab moved those differences in rev-vdW-DF2 by a mean 0.11 eV (13% of their mean size) and at most 0.53 eV, in 18 cases, and the formation energies by a mean 0.09 eV (5% of their mean size) and at most 0.59 eV, in 20 cases.", "Between the atoms, a larger slab moved those differences in rev-vdW-DF2 by a mean 0.08 eV (4% of their mean size) and at most 0.37 eV, in 9 cases, and the formation energies by a mean 0.05 eV (4% of their mean size) and at most 0.20 eV, in 9 cases.", "With three times the starts, on the same potential, 1 of 119 states and 1 of 15 tops were new or over 0.05 eV lower."], "sites": [{"site_under_the_outermost_atoms_Å": 0.3, "the_guest_lies": "beside or over the vacancy, rather than in it", "formation_energy_eV": {"rev-vdW-DF2": -0.94, "RPBE": -0.53, "BEEF-vdW": -0.89, "r²SCAN+rVV10": -0.9, "range": "0.41 eV, 50% of their mean size", "signs": "agree"}, "energy_over_that_at_4.0_Å_eV": {"rev-vdW-DF2": -3.77, "RPBE": -3.66, "BEEF-vdW": -3.73, "r²SCAN+rVV10": -4.11, "range": "0.45 eV, 12% of their mean size", "signs": "agree"}, "in_rev-vdW-DF2": {"move_off_the_site_Å": 1.98, "height_over_the_clean_face's_outermost_atoms_Å": 1.3, "nearest_neighbours_Å": {"Si": [2.64, 2.68, 2.7]}, "bader_charge_e": 0.02, "largest_move_of_a_film_atom_Å": 0.86, "it_and_its_neighbours_Å": "Sb 0.00 0.00 1.30; Si 1.16 -1.79 -0.26; Si 1.97 0.70 -0.38; Si -2.13 0.55 -0.27"}}, {"site_under_the_outermost_atoms_Å": 0.5, "the_guest_lies": "in the site", "formation_energy_eV": {"rev-vdW-DF2": -0.55, "RPBE": -0.13, "BEEF-vdW": -0.49, "r²SCAN+rVV10": -0.45, "range": "0.42 eV, 104% of their mean size", "signs": "agree"}, "energy_over_that_at_4.0_Å_eV": {"rev-vdW-DF2": -3.39, "RPBE": -3.26, "BEEF-vdW": -3.33, "r²SCAN+rVV10": -3.66, "range": "0.40 eV, 12% of their mean size", "signs": "agree"}, "in_rev-vdW-DF2": {"move_off_the_site_Å": 0.51, "height_over_the_clean_face's_outermost_atoms_Å": -0.07, "nearest_neighbours_Å": {"Ni": [2.63, 2.82, 2.87], "Si": [2.79, 2.82, 2.83, 2.88]}, "bader_charge_e": 0.16, "largest_move_of_a_film_atom_Å": 1.37, "it_and_its_neighbours_Å": "Sb 0.00 0.00 -0.07; Ni 2.24 -1.35 -0.30; Si -2.72 0.28 -0.63; Si 0.20 0.78 -2.77; Ni 1.03 2.35 -1.23; Si 2.67 0.95 -0.13; Ni 0.21 -1.51 -2.50; Si -0.93 2.65 0.58"}}, {"site_under_the_outermost_atoms_Å": 1.7, "the_guest_lies": "beside or over the vacancy, rather than in it", "formation_energy_eV": {"rev-vdW-DF2": 1.3, "RPBE": 1.82, "BEEF-vdW": 1.47, "r²SCAN+rVV10": 1.59, "range": "0.52 eV, 34% of their mean size", "signs": "agree"}, "energy_over_that_at_4.0_Å_eV": {"rev-vdW-DF2": -1.54, "RPBE": -1.31, "BEEF-vdW": -1.37, "r²SCAN+rVV10": -1.62, "range": "0.31 eV, 21% of their mean size", "signs": "agree"}, "in_rev-vdW-DF2": {"move_off_the_site_Å": 1.01, "height_over_the_clean_face's_outermost_atoms_Å": -0.74, "nearest_neighbours_Å": {"Si": [2.64, 2.75, 2.84, 2.88, 3.12, 3.15], "Ni": [2.64, 2.69, 2.8]}, "bader_charge_e": 0.1, "largest_move_of_a_film_atom_Å": 1.26, "it_and_its_neighbours_Å": "Sb 0.00 0.00 -0.74; Si 0.99 1.87 0.83; Ni -2.06 -1.58 -0.23; Ni 2.06 -1.62 -1.35; Si 0.06 -2.33 0.71; Ni 0.74 1.98 -2.58; Si -1.49 1.21 -2.83; Si 1.55 -0.21 -3.16; Si -2.75 0.82 0.48; Si -1.80 -1.93 -2.47"}}, {"site_under_the_outermost_atoms_Å": 4.0, "the_guest_lies": "in the site", "formation_energy_eV": {"rev-vdW-DF2": 2.84, "RPBE": 3.13, "BEEF-vdW": 2.84, "r²SCAN+rVV10": 3.21, "range": "0.37 eV, 12% of their mean size", "signs": "agree"}, "in_rev-vdW-DF2": {"move_off_the_site_Å": 0.15, "height_over_the_clean_face's_outermost_atoms_Å": -3.85, "nearest_neighbours_Å": {"Si": [2.58, 2.61, 2.61, 2.68, 2.69, 2.78], "Ni": [2.65, 2.68, 2.73, 2.88]}, "bader_charge_e": 0.06, "largest_move_of_a_film_atom_Å": 0.45, "it_and_its_neighbours_Å": "Sb 0.00 0.00 -3.85; Si -0.97 -1.77 -5.46; Si 1.52 -1.58 -2.43; Si -1.90 -0.08 -2.05; Ni -0.94 -2.24 -2.79; Si -0.69 1.67 -5.83; Ni 1.69 1.36 -5.42; Si 1.76 1.80 -2.92; Ni -2.31 1.43 -4.13; Si 1.96 -1.01 -5.55; Ni -0.06 1.61 -1.46"}}], "doubts": ["Some of these results are doubtful; see the notes after them."], "notes_on_the_results": {"doubts": ["The state at 0.5 Å has one of the film's atoms 1.4 Å off its site, so its energy includes that rearrangement.", "The state at 0.5 Å isn't the lowest that was found. A structure with the guest over 2.4 Å from the site lies 0.04 eV lower, in rev-vdW-DF2 on the structures' mesh, and such structures weren't sought for themselves.", "The state at 1.7 Å has one of the film's atoms 1.3 Å off its site, so its energy includes that rearrangement.", "The state at 1.7 Å isn't the lowest that was found. A structure with the guest over 2.4 Å from the site lies 2.15 eV lower, in rev-vdW-DF2 on the structures' mesh, and such structures weren't sought for themselves.", "The state at 4.0 Å isn't the lowest that was found. A structure with one of the film's atoms moved by over 1.5 Å lies 2.12 eV lower, in rev-vdW-DF2 on the structures' mesh, and such structures weren't sought for themselves."]}, "run_times": ["rev-vdW-DF2 single points on a crystal at several volumes in VASP, 2 runs (1 to 8 atoms): 356 to 1,259 s each on 16 vCPUs (AMD EPYC).", "RPBE single points on a crystal at several volumes in VASP, 2 runs (1 to 8 atoms): 41 to 200 s each on 16 vCPUs (AMD EPYC).", "BEEF-vdW single points on a crystal at several volumes in VASP, 2 runs (1 to 8 atoms): 380 to 592 s each on 16 vCPUs (AMD EPYC).", "r²SCAN+rVV10 single points on a crystal at several volumes in VASP, 2 runs (1 to 8 atoms): 106 to 719 s each on 16 vCPUs (AMD EPYC).", "a search with the learned potential PET-MAD, 5 runs (76 atoms): 60 to 186 s each on 16 vCPUs (AMD EPYC).", "rev-vdW-DF2 relaxation of a slab in VASP, with the learned potential PET-MAD choosing the steps, 12 runs (76 atoms): 417 to 954 s each on 16 vCPUs (AMD EPYC, Intel Xeon).", "rev-vdW-DF2 single point on a slab in VASP, with Bader's charges by critic2, 7 runs (76 atoms): 660 to 954 s each on 16 vCPUs (AMD EPYC, Intel Xeon).", "RPBE, BEEF-vdW and r²SCAN+rVV10 single points on a slab in VASP, 5 runs (76 atoms): 3,018 to 4,572 s each on 16 vCPUs (AMD EPYC, Intel Xeon).", "rev-vdW-DF2 test for spin in VASP, 5 runs (76 atoms): 1,755 to 5,330 s each on 16 vCPUs (AMD EPYC).", "rev-vdW-DF2 relaxation of a molecule, and its single points in four functionals, in VASP, 2 runs (2 to 4 atoms): 132 to 213 s each on 16 vCPUs (AMD EPYC)."]}